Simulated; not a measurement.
{"film": "amorphous Ga–Zn oxide (Ga:Zn = 5:1)", "defect": "none", "method": "Plane-wave PAW DFT in VASP 6.6.1, with the potentials In_d, Ga_d_GW, Zn, O and H, at 450 eV, in a periodic amorphous cell of about 72 metal atoms, made self-consistent at the one k-point (¼, ¼, ¼). Each run begins with a rough one in PBEsol, which in a charged cell gives a BRMIX warning, as it starts from neutral atoms. Every run is a single point at a structure that r²SCAN relaxed in our DFT code, in a cell that a learned potential had quenched. r²SCAN and LAK are meta-GGAs, and HSE06 is a screened hybrid. A shift is a core electron's binding energy, as XPS sees it, less its element's mean in the perfect cell. An initial-state shift has no hole, and is that of the depth of r²SCAN's 1s level, for the metals too. A shift with the hole comes from the cost in total energy of taking an electron from one atom's O 1s, In 3d, Ga 2p or Zn 2p shell and out of the cell, while the valence electrons relax, without spin, and the atoms and the other core electrons are held. That cost less the 1s level's depth is set against its mean over eight O, or two atoms of that metal, drawn at random from the perfect cell, and the difference is added to the initial-state shift. So a cell's drawn atoms of one element have the same mean shift in every method, and the methods' agreement on the metals is partly by construction. The crystals were relaxed in r²SCAN in VASP, and then run likewise. In, Ga and Zn count as bonded to O within 2.65, 2.35 and 2.5 Å, and to H within 2.45, 2.2 and 2.25, and H to O within 1.3.", "film's_making": "The film is modelled by 8 cubic, periodic and stoichiometric cells of 174 atoms, with no surface and no hydrogen of their own. A learned potential cooled each from a melt, at 10 K/ps from 1,900 to 700 K, at no pressure. r²SCAN relaxed the cells to zero pressure, though a cube keeps a shear stress of about 1 GPa, and aged them: it put a vacancy (neutral, and +2) or a proton at each O, or a hydride beside each metal atom, relaxed, undid that and relaxed again, and kept any form that was over 0.04 eV lower with no O–O or metal–metal bond. A wider search can still find lower ones. A sputtered or ALD film isn't made so, and its structure may differ.", "known_errors": "An initial-state shift can have the wrong sign beside a defect: in our first 450 or so defects, r²SCAN's hole added 0.4 to 1.0 eV at a hydroxyl, and took 0.3 to 1.0 eV from a metal with trapped electrons, 0.2 ± 0.1 from a hydride's metal and 0.1 ± 0.2 from an O beside a vacancy. Beside a charged defect that was alone, with no free carriers, the shifts would be roughly 0.2 eV higher for each positive charge and lower for each negative one, which can be 100% of them, and that isn't added. The few drawn atoms leave the zero of the shifts with a hole unsure by about 0.04 eV, or 8% of a shift of 0.5 eV. In five defects' cells, a cutoff of 600 eV or four k-points moved r²SCAN's shifts by at most 0.01 eV, or 2% of their mean size. Between gases, such shifts were within about 5% of those of PySCF with all electrons, though each metal had only two or three gases. No larger cell was tried, and no second code has repeated a film.", "lab_check": "Against hydroxyls' measured O 1s shifts in eight crystalline hydroxides and oxyhydroxides, r²SCAN's were 14% (0.16 eV) off on average, mostly too small, which passes our bar of 25%. LAK's and HSE06's were 12% off. In amorphous InGaZnO₄, ZnGa₂O₄ and ZnAl₂O₄, seven separations of O 1s from a metal's line, less the same in that metal's own oxide, were 92% (0.23 eV) off in r²SCAN, which misses that bar, though the sources themselves scatter by 0.1 to 0.3 eV. The shifts of metal–metal bonds in GaSe and InSe had the right sign and were 33% too small, but are too few for a test. No shift at a vacancy or a hydride was checked.", "series": "XPS shifts: perfect cells of amorphous Ga–Zn oxide (Ga:Zn = 5:1)", "cell": {"name": "cell 5", "atoms": "Ga60 Zn12 O102", "side_Å": 12.83, "film's_density_g/cm³": 5.2}, "atoms": [{"line": "Ga 2p of atom 12", "neighbours": "O at 1.87, 1.88, 1.98, 1.98 and 1.99 Å; nearest metal Ga at 2.73 Å", "initial-state_shift_in_r²SCAN_eV": -0.03, "shift_with_the_hole_eV": {"r²SCAN": -0.06, "LAK": -0.05, "HSE06": -0.07}}, {"line": "Ga 2p of atom 35", "neighbours": "O at 1.85, 1.86, 1.89, 1.94 and 2.25 Å; nearest metal Ga at 2.91 Å", "initial-state_shift_in_r²SCAN_eV": 0.09, "shift_with_the_hole_eV": {"r²SCAN": 0.13, "LAK": 0.12, "HSE06": 0.13}}, {"line": "Zn 2p of atom 60", "neighbours": "O at 1.95, 2.13, 2.26, 2.28, 2.32 and 2.39 Å; nearest metal Ga at 3.11 Å", "initial-state_shift_in_r²SCAN_eV": -0.01, "shift_with_the_hole_eV": {"r²SCAN": 0.1, "LAK": 0.16, "HSE06": 0.1}}, {"line": "Zn 2p of atom 65", "neighbours": "O at 1.89, 1.92, 1.98 and 2.01 Å; nearest metal Ga at 2.86 Å", "initial-state_shift_in_r²SCAN_eV": 0.14, "shift_with_the_hole_eV": {"r²SCAN": 0.04, "LAK": -0.02, "HSE06": 0.04}}, {"line": "O 1s of atom 91", "neighbours_(and_how_many_O_each_metal_has)": "Ga at 1.88 Å (4 O), Ga at 1.89 Å (4 O), Ga at 1.91 Å (4 O)", "initial-state_shift_in_r²SCAN_eV": 0.61, "shift_with_the_hole_eV": {"r²SCAN": 0.65, "LAK": 0.67, "HSE06": 0.68}}, {"line": "O 1s of atom 96", "neighbours_(and_how_many_O_each_metal_has)": "Ga at 1.86 Å (4 O), Ga at 1.90 Å (5 O), Ga at 1.99 Å (5 O)", "initial-state_shift_in_r²SCAN_eV": 0.31, "shift_with_the_hole_eV": {"r²SCAN": 0.25, "LAK": 0.26, "HSE06": 0.26}}, {"line": "O 1s of atom 104", "neighbours_(and_how_many_O_each_metal_has)": "Ga at 1.85 Å (4 O), Ga at 1.86 Å (5 O), Ga at 1.92 Å (5 O)", "initial-state_shift_in_r²SCAN_eV": -0.29, "shift_with_the_hole_eV": {"r²SCAN": -0.15, "LAK": -0.15, "HSE06": -0.15}}, {"line": "O 1s of atom 125", "neighbours_(and_how_many_O_each_metal_has)": "Ga at 1.86 Å (5 O), Ga at 1.87 Å (5 O), Ga at 2.06 Å (5 O), Zn at 2.43 Å (5 O)", "initial-state_shift_in_r²SCAN_eV": -0.12, "shift_with_the_hole_eV": {"r²SCAN": -0.24, "LAK": -0.28, "HSE06": -0.25}}, {"line": "O 1s of atom 130", "neighbours_(and_how_many_O_each_metal_has)": "Ga at 1.81 Å (4 O), Ga at 1.88 Å (4 O), Ga at 1.88 Å (5 O)", "initial-state_shift_in_r²SCAN_eV": -0.02, "shift_with_the_hole_eV": {"r²SCAN": 0.17, "LAK": 0.16, "HSE06": 0.18}}, {"line": "O 1s of atom 150", "neighbours_(and_how_many_O_each_metal_has)": "Ga at 1.82 Å (4 O), Ga at 1.84 Å (4 O), Zn at 1.99 Å (4 O)", "initial-state_shift_in_r²SCAN_eV": -0.06, "shift_with_the_hole_eV": {"r²SCAN": 0.05, "LAK": 0.03, "HSE06": 0.05}}, {"line": "O 1s of atom 165", "neighbours_(and_how_many_O_each_metal_has)": "Ga at 1.81 Å (4 O), Zn at 1.96 Å (4 O), Zn at 2.13 Å (6 O)", "initial-state_shift_in_r²SCAN_eV": -0.4, "shift_with_the_hole_eV": {"r²SCAN": -0.62, "LAK": -0.62, "HSE06": -0.66}}, {"line": "O 1s of atom 173", "neighbours_(and_how_many_O_each_metal_has)": "Ga at 1.84 Å (4 O), Ga at 1.91 Å (5 O), Ga at 1.98 Å (5 O)", "initial-state_shift_in_r²SCAN_eV": -0.11, "shift_with_the_hole_eV": {"r²SCAN": -0.18, "LAK": -0.15, "HSE06": -0.18}}], "initial-state_shifts_of_all_its_atoms_in_r²SCAN_eV": {"Ga": {"atoms": 60, "standard_deviation": 0.19, "least": -0.4, "most": 0.53, "mean_by_neighbours,_where_three_or_more_have_them": {"the 37 with 4 O": 0.0, "the 22 with 5 O": 0.01}}, "Zn": {"atoms": 12, "standard_deviation": 0.23, "least": -0.39, "most": 0.34, "mean_by_neighbours,_where_three_or_more_have_them": {"the 10 with 4 O": -0.02}}, "O": {"atoms": 102, "standard_deviation": 0.34, "least": -1.28, "most": 0.77, "mean_by_neighbours,_where_three_or_more_have_them": {"the 33 with Ga2Zn": -0.11, "the 52 with Ga3": 0.15, "the 6 with Ga3Zn": 0.22, "the 3 with Ga4": -0.14, "the 4 with GaZn2": -0.49}}}, "mean_binding_energy_of_O_1s_less_a_metal_line's,_less_the_same_in_its_crystalline_oxide_eV": {"Ga 2p, against β-Ga₂O₃": {"r²SCAN": -0.09, "LAK": -0.11, "HSE06": -0.09}, "Zn 2p, against ZnO": {"r²SCAN": 0.03, "LAK": 0.04, "HSE06": 0.06}}, "mean_seconds_for_one_hole_on_16_vCPUs,_with_the_last_two_starting_from_r²SCAN's_orbitals": {"the start in PBEsol": 248, "r²SCAN": 282, "LAK": 292, "HSE06": 2655}, "run_times": ["r²SCAN ground state, with core levels and field gradients, in VASP (174 atoms): 496 s on 16 vCPUs (Intel Xeon).", "single points with a core hole in r²SCAN, then LAK, then HSE06, in VASP, 12 runs (174 atoms): 2,709 to 3,977 s each on 16 vCPUs (AMD EPYC, Intel Xeon).", "LAK ground state, with core levels and field gradients, in VASP (174 atoms): 611 s on 16 vCPUs (Intel Xeon).", "HSE06 ground state, with core levels and field gradients, in VASP (174 atoms): 2,355 s on 16 vCPUs (Intel Xeon)."]}